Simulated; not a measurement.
{"fragment": "Al(C2H5)3", "formula": "AlC6H15", "covered_by": "Ta*, 25 in the cell, or 17.9 a nm²", "face": "Al₃Ta(110)", "about": "Part of a network of reactions for the thermal atomic layer deposition of Al3Ta on itself. The slab was cut from the crystal at rev-vdW-DF2's lattice (a = 3.846, c = 8.550 Å), and is 8.1 Å thick, with its lowest 57% of atoms held and Al outermost. In rev-vdW-DF2 it had the lowest surface energy of 23 endings of 9 low-index faces that aren't polar, each in its smallest cell, at chemical potentials midway between those of the film's equilibria with its two neighbouring solids. In rev-vdW-DF2's tests of this slab with Cl, CO and an adatom, a finer k-mesh than the energies' moved an energy of adsorption by up to 0.01 eV (0.7%), a wider cell (where the site was the same) by 0.01 eV (0.6%), and more held layers by 0.04 eV (2.3%), where the percentages are of those energies' mean size.", "method": "Plane-wave PAW DFT in our DFT code. rev-vdW-DF2 made the structures and vibrations, from starts that learned potentials proposed, and r²SCAN+rVV10, optB88-vdW and RPBE are single points on those structures. optB88-vdW is close kin to rev-vdW-DF2, so their agreement shows little. RPBE has no dispersion, so it binds large fragments too weakly, to the slab and to each other. A star marks what is adsorbed. Energies are electronic, with no zero-point energy unless they say so. PET-MAD ran with D3 dispersion. The slab is Al66Ta18, with its lowest 48 atoms held, in a cell of 1.40 nm² by 27.5 Å, with a dipole correction. Its k-mesh is 2×2 shifted for structures and 3×3 for energies, which are extrapolated from a Gaussian smearing of 0.2 eV. Each energy had a search for lower electronic states. rev-vdW-DF2's also tested for a magnet, and the other methods have spin only where it found one. In a bond or a structure the slab's atoms are marked (s) and the layer's (l), and z is from the slab's highest atom under the layer alone. Atoms count as bonded within 1.22 times the sum of their covalent radii plus 0.1 Å, and hollows of different stacking aren't told apart. Wavenumbers are with the slab held still, so by the reduced mass the stretch of a bond to one of its atoms is too low, by up to about half where that atom is much the lighter. The layer is held still too, so the stretch of a heavy atom's bond to one of its light atoms can be several times too low. The layer serves as the surface. Its atoms stay near their places in the lowest arrangement found in which all touch the slab, and none of the slab's moves by over about 1.8 Å. Each energy is taken against that layer alone. Whatever the equation names is added to the whole layer. Whether such a layer would form, or last at a process's temperature, isn't tested here.", "the_layer_alone_in_rev-vdW-DF2": {"copies_by_their_bonds": {"Ta to 1 Al": 11, "Ta to 4 Al and 1 Ta": 6, "Ta to 5 Al": 6, "Ta to 2 Al": 2}, "contacts_of_bonding_length_between_copies": {"Ta–Ta": 77}, "it_rebuilds_the_face": "It moves atoms of the slab by up to about 1.1 Å."}, "known_errors": ["Against 9 binding energies of H, O and small molecules on Ru, Rh and Ir, derived from measurements, the mean absolute error was 0.33 eV (29% of the mean size) in rev-vdW-DF2, 0.49 (43%) in r²SCAN+rVV10, 0.33 (29%) in optB88-vdW and 0.29 (25%) in RPBE. In rev-vdW-DF2, all of them were too strong. RPBE's error is mostly that of NH₃ and two alkanes, which it binds too weakly or not at all. In rev-vdW-DF2, 7 differences between them of over 0.2 eV (0.61 on average) were 25% off, and 100% had the right sign. So rev-vdW-DF2 missed our pass mark (0.2 eV and 25%, with differences under 50% off and 85% right in sign). Trends between faces are barely tested. No measured case had a halogen, a precursor or a large ligand, or was on Mo or a compound.", "In all 26 whole reactions that were checked against tabulated enthalpies (of metal halides, carbonyls and RuO₄), all four methods put the way from the gaseous precursor to the film too far uphill, by a mean 1.6 to 1.9 eV a molecule (47% to 57% of the mean size). Their spread doesn't show this error, and how it's shared among the steps is unknown.", "That check is of clean faces. Among spectators only two values were checked, water's binding among O on Ru and CO's barrier to burning among O on Rh (with 0.44 of a layer, against the measured 0.5), and the mean absolute error was 0.18 eV (20% of the mean size) in rev-vdW-DF2, 0.33 (37%) in r²SCAN+rVV10, 0.18 (21%) in optB88-vdW and 0.27 (30%) in RPBE. These are too few for a pass.", "A lower arrangement may exist. A fragment that is no step's reactant has seldom had such a start.", "Of 161 random states and tops on covered faces, a search twice as long from another seed found one lower by over 0.1 eV for 29 (18%), by 1.12 eV at most, and only a higher one for 25. It found one for 1 of the 2 that had none.", "In 14 random cases with no spin in the narrower cells, VASP's r²SCAN+rVV10 gave the saddles' heights over their two ends within 0.008 eV of this program's on average (1.0% of their mean size), and 0.04 eV at worst."], "search": "The learned potential PET-MAD relaxed 112 starts, and then 96 changes to the lowest. The starts brought the free molecule down onto the layer, and as that could bond its centre to the surface, 72 more were docked. Another learned potential relaxed the lowest again, with more starts. DFT relaxed 5 of the proposed structures.", "reaction": "Al(C2H5)3(g) → Al(C2H5)3*", "its_energy_eV": {"covered": {"rev-vdW-DF2": -3.43, "r²SCAN+rVV10": -4.23, "optB88-vdW": -3.23, "RPBE": -1.38, "range": "2.85 eV, 93% of their mean size (1.00 eV without RPBE)", "signs": "agree"}}, "in_rev-vdW-DF2": {"bonded": "Al to 4 Ta; C to 1 Ta (×5); H to 1 Ta (×5)", "bonds_to_the_slab_Å": {"Al1–Ta(l)": [2.72, 2.73, 2.75, 2.91], "C2–Ta(l)": [2.52], "H3–Ta(l)": [2.18], "C5–Ta(l)": [2.61], "H8–Ta(l)": [2.24], "C9–Ta(l)": [2.37], "H10–Ta(l)": [2.19], "C16–Ta(l)": [2.52], "H17–Ta(l)": [2.19], "C19–Ta(l)": [2.65], "H20–Ta(l)": [2.23]}, "own_bonds_Å": {"Al1–C2": 2.15, "C2–C5": 1.53, "Al1–C9": 2.27, "C9–C12": 1.53, "Al1–C16": 2.12, "C16–C19": 1.53}, "bader_charge_e": -0.68, "bader_charges_e": {"Al1": 1.68, "C2": -0.65, "C5": -0.07, "C9": -0.6, "C12": -0.04, "C16": -0.66, "C19": -0.07}, "work_function_eV": {"the_layer_alone": 4.11, "with_it": 3.23}, "wavenumbers_cm-1": "83 89 119 134 141 169 178 185 196 199 221 246 275 286 303 310 333 389 396 419 470 483 529 585 848 894 904 928 947 958 967 983 986 1127 1136 1147 1148 1166 1172 1293 1304 1305 1370 1379 1391 1408 1419 1438 1466 1472 1498 2566 2605 2623 2633 2663 2691 2733 2772 2885 2905 2913 2919 2952 2961 2964", "structure_Å": "Al1 0.00 0.00 3.36; C2 -0.92 -1.76 4.19; H3 -0.43 -2.76 4.02; H4 -0.47 -1.52 5.18; C5 -2.42 -1.96 4.34; H6 -2.79 -1.93 5.38; H7 -2.73 -2.98 3.98; H8 -3.04 -1.17 3.82; C9 1.87 0.12 4.65; H10 2.72 -0.61 4.79; H11 1.26 -0.12 5.55; C12 2.42 1.54 4.78; H13 1.65 2.32 4.67; H14 3.25 1.73 4.02; H15 2.94 1.75 5.74; C16 -0.92 1.65 4.31; H17 -0.58 2.71 4.09; H18 -0.45 1.52 5.30; C19 -2.45 1.66 4.43; H20 -2.94 0.89 3.78; H21 -2.88 2.67 4.19; H22 -2.82 1.43 5.44; Ta(l) -0.38 2.33 1.95; Ta(l) 0.08 -2.32 1.94; Ta(l) 2.43 -1.03 2.65; Ta(l) 0.93 0.15 0.61; Ta(l) -3.25 -2.27 1.88; Ta(l) -3.14 2.06 1.90"}, "notes": ["So that value says nothing of the layer's effect, and isn't given."], "doubts": ["Some of these results are doubtful; see the notes after them."], "notes_on_the_results": {"doubts": ["In rev-vdW-DF2 2 of 5 starts of Al(C2H5)3* didn't stay as they were. The lowest of those became Al(C2H5)2* + C2H5*, 0.67 eV below the given state, which may be short-lived.", "On PET-MAD 17 of 112 starts of Al(C2H5)3* broke up, so it may split as it lands. Its state is only the lowest that stayed whole."]}, "run_times": ["a search for a fragment's layers with the learned potential PET-MAD (114 atoms): 4,065 s on 16 vCPUs (AMD EPYC).", "anneals by molecular dynamics, and relaxations with a learned potential, and not DFT (109 atoms): 120 s on one shared H100.", "relaxations with a learned potential, and not DFT, 2 runs (109 to 131 atoms): 1 to 43 s each on one shared H100.", "rev-vdW-DF2 relaxation of a slab in our DFT code, 7 runs (109 to 131 atoms): 109 to 1,235 s each on 16 vCPUs (AMD EPYC, Intel Xeon).", "rev-vdW-DF2 single point on a slab in our DFT code, with a search for lower electronic states, 5 runs (109 to 131 atoms): 120 to 1,347 s each on 16 vCPUs (AMD EPYC, Intel Xeon).", "a search for a fragment's poses with the learned potential PET-MAD (131 atoms): 3,072 s on 16 vCPUs (Intel Xeon).", "r²SCAN+rVV10 single point on a slab in our DFT code, with a search for lower electronic states, 2 runs (109 to 131 atoms): 425 to 1,202 s each on 16 vCPUs (AMD EPYC, Intel Xeon).", "optB88-vdW single point on a slab in our DFT code, with a search for lower electronic states, 2 runs (109 to 131 atoms): 124 to 207 s each on 16 vCPUs (AMD EPYC, Intel Xeon).", "RPBE single point on a slab in our DFT code, with a search for lower electronic states, 2 runs (109 to 131 atoms): 104 to 157 s each on 16 vCPUs (AMD EPYC, Intel Xeon).", "rev-vdW-DF2 force constants of an adsorbate by finite differences in our DFT code, 4 runs (131 atoms): 835 to 1,315 s each on 16 vCPUs (AMD EPYC, Intel Xeon)."]}